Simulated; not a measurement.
{"material": "amorphous LaScO₃ on 4H-SiC", "family": "amorphous insulators on GaN and silicon carbide", "design": {"channel": "4H-SiC", "host": "La", "guest": "Sc", "share": 0.5, "nitrogen": 0}, "what": "one cell of amorphous LaScO₃", "formula": "La20Sc20O60", "method": "Quenched from the melt with the learned potential PET-MAD, which also gave the vibrations, and relaxed with its cell in r²SCAN (our DFT code). The gap with vibrations is from one snapshot, so its difference from the gap at rest is noisy. A gap is at Γ. It passes over one filled level for every 20 anions, and up to as many empty ones that are spread over fewer than ten atoms. The optical permittivity is from r²SCAN in VASP.", "check_against_measurements": {"summary": "Barriers for holes were compared with 18 photoemission values from three groups, mostly of simple oxides on GaN. A change of insulator within one group's values was 0.63 eV off, against 1.03 eV for predicting no change, but among the metal oxides alone it was hardly better than predicting no change. Barriers for electrons failed the same check (1.6 eV off, no better than no change), and oxynitrides, the interface's own dipole and the other properties are unchecked.", "properties": {"barrier for holes": {"bar": "missed, with an error in a change of 0.63 eV, where 0.5 was allowed and predicting no change gives 1.03", "least_change_taken_as_resolved": "0.65 eV"}}, "failed": {"barrier for electrons": "an error in a change of 1.63 eV, against a bar of 0.50 and 1.60 for predicting no change"}}, "known_limit": "Against 12 measured cases on GaN and SiC, ten of this method's conduction edges were within about 0.8 eV, as often high as low. MgO's was about 3 eV too low, and that of an oxide of Al and Ti 1.5 eV too high. So a change in the barrier for electrons between insulators was no better than predicting none.", "caveats": ["By our own rule, a cell is partly crystallised if its cations' strongest Bragg peak is over half a perfect crystal's. Glassy ones have 0.15 to 0.4 of it, and some lie between.", "The hybrid's gaps of these glasses can miss those of real films by about 2 eV either way. Silica's is 9.9 eV against a measured 8.9 (Afanas'ev and Stesmans, 2000), and MgO's barriers on GaN are 2.3 eV for holes and 0.1 for electrons, against a measured 1.2 and 2.8 (Supardan and colleagues, 2019)."], "quench_ps": 13.8, "partly_crystallised": false, "density_g_cm3": 5.186, "optical_permittivity_zz": 4.232, "gap_ev": {"r2scan": 4.153, "hse06": 5.182, "dielectric_dependent_pbe0": 5.809, "dielectric_dependent_pbe0_with_vibrations": 5.595}, "cations": {"La": {"anions_around": 6.75, "median_bond_angstrom": 2.476}, "Sc": {"anions_around": 5.55, "median_bond_angstrom": 2.095}}, "largest_force_left_ev_angstrom": 0.014, "structure_from_learned_potential": {"lattice_angstrom": [[11.402, 0.0, 0.0], [0.0, 11.402, 0.0], [0.0, 0.0, 11.402]], "sites_fractional": [["Sc", 0.5821, 0.7711, 0.3432], ["Sc", 0.2594, 0.5993, 0.8682], ["O", 0.0147, 0.2839, 0.8534], ["La", 0.1659, 0.2884, 0.4061], ["La", 0.4677, 0.268, 0.1954], ["O", 0.2454, 0.9455, 0.6937], ["Sc", 0.4757, 0.396, 0.8405], ["La", 0.1405, 0.79, 0.067], ["O", 0.3209, 0.7646, 0.9505], ["O", 0.2149, 0.1541, 0.836], ["Sc", 0.6517, 0.048, 0.2828], ["O", 0.6106, 0.4557, 0.1725], ["Sc", 0.9216, 0.4178, 0.5214], ["La", 0.5045, 0.2865, 0.5369], ["O", 0.4164, 0.0054, 0.8982], ["O", 0.9969, 0.8048, 0.5544], ["O", 0.4999, 0.8326, 0.4867], ["Sc", 0.6834, 0.463, 0.6813], ["O", 0.7144, 0.8652, 0.9699], ["O", 0.2178, 0.8965, 0.4454], ["La", 0.921, 0.0111, 0.1466], ["La", 0.6727, 0.1413, 0.9593], ["Sc", 0.055, 0.1086, 0.8973], ["O", 0.9308, 0.2308, 0.5495], ["O", 0.5446, 0.1739, 0.358], ["O", 0.5022, 0.8211, 0.7351], ["O", 0.5885, 0.728, 0.1467], ["O", 0.5091, 0.2792, 0.9794], ["La", 0.6266, 0.963, 0.6262], ["O", 0.9765, 0.0292, 0.7624], ["Sc", 0.2388, 0.7735, 0.3267], ["O", 0.9032, 0.3861, 0.3342], ["La", 0.4613, 0.6625, 0.5862], ["O", 0.1066, 0.0039, 0.0348], ["La", 0.1287, 0.6361, 0.5884], ["La", 0.4557, 0.8978, 0.0927], ["Sc", 0.3462, 0.8533, 0.7989], ["Sc", 0.8694, 0.8909, 0.8703], ["O", 0.214, 0.1747, 0.5766], ["La", 0.618, 0.7204, 0.8688], ["O", 0.6696, 0.3766, 0.8317], ["O", 0.055, 0.2091, 0.1747], ["Sc", 0.9984, 0.5461, 0.2736], ["Sc", 0.9009, 0.3055, 0.1714], ["La", 0.711, 0.5196, 0.3461], ["Sc", 0.3349, 0.5261, 0.3331], ["O", 0.1402, 0.5961, 0.9997], ["O", 0.8674, 0.4767, 0.6863], ["O", 0.8743, 0.0721, 0.9611], ["O", 0.5167, 0.5972, 0.3676], ["O", 0.1623, 0.4663, 0.2895], ["O", 0.7654, 0.893, 0.2318], ["O", 0.6897, 0.1168, 0.7518], ["O", 0.8437, 0.6413, 0.234], ["O", 0.0808, 0.723, 0.2667], ["O", 0.9422, 0.7298, 0.8192], ["O", 0.2708, 0.9212, 0.1957], ["Sc", 0.8607, 0.1371, 0.4142], ["La", 0.1761, 0.3399, 0.7353], ["O", 0.1226, 0.538, 0.7703], ["O", 0.2991, 0.6886, 0.7172], ["Sc", 0.7725, 0.7523, 0.1061], ["O", 0.7603, 0.8549, 0.7362], ["O", 0.3614, 0.3738, 0.4234], ["O", 0.6557, 0.6325, 0.6886], ["O", 0.933, 0.8228, 0.0509], ["Sc", 0.1991, 0.0925, 0.1657], ["Sc", 0.3223, 0.1016, 0.691], ["O", 0.4061, 0.2503, 0.7567], ["O", 0.4604, 0.0857, 0.5829], ["O", 0.3013, 0.4285, 0.8891], ["O", 0.2846, 0.1574, 0.3056], ["O", 0.2942, 0.2062, 0.0766], ["O", 0.7052, 0.3914, 0.5196], ["O", 0.278, 0.6454, 0.4541], ["O", 0.0982, 0.4218, 0.5543], ["O", 0.4991, 0.4557, 0.6694], ["O", 0.9798, 0.0185, 0.375], ["La", 0.1859, 0.4005, 0.0865], ["La", 0.0802, 0.9877, 0.5757], ["O", 0.7243, 0.7217, 0.4399], ["O", 0.7326, 0.0316, 0.4544], ["O", 0.5179, 0.5448, 0.9556], ["O", 0.3461, 0.6819, 0.2146], ["La", 0.9028, 0.8027, 0.367], ["O", 0.5672, 0.0827, 0.1214], ["La", 0.381, 0.0071, 0.4099], ["La", 0.8427, 0.6981, 0.6386], ["Sc", 0.6774, 0.4444, 0.0054], ["La", 0.9559, 0.5467, 0.9051], ["O", 0.8024, 0.1561, 0.2458], ["O", 0.7642, 0.5993, 0.9814], ["O", 0.3681, 0.4476, 0.1712], ["O", 0.5198, 0.9259, 0.2816], ["La", 0.8531, 0.223, 0.7394], ["O", 0.9847, 0.4533, 0.1153], ["O", 0.7801, 0.3073, 0.0425], ["Sc", 0.3705, 0.1718, 0.9237], ["Sc", 0.4828, 0.5824, 0.1317], ["O", 0.9437, 0.5851, 0.4559]]}, "structure_after_r2scan": {"lattice_angstrom": [[11.555, -0.08, -0.141], [-0.08, 11.169, -0.036], [-0.141, -0.036, 11.508]], "sites_fractional": [["Sc", 0.5793, 0.7683, 0.3463], ["Sc", 0.2527, 0.6, 0.8666], ["O", 0.0228, 0.2924, 0.8646], ["La", 0.165, 0.2896, 0.4018], ["La", 0.4674, 0.2681, 0.1895], ["O", 0.2487, 0.9414, 0.6894], ["Sc", 0.476, 0.398, 0.8381], ["La", 0.1326, 0.7892, 0.064], ["O", 0.3105, 0.7671, 0.948], ["O", 0.2135, 0.1483, 0.8299], ["Sc", 0.6516, 0.0484, 0.281], ["O", 0.6075, 0.4526, 0.1724], ["Sc", 0.9245, 0.4142, 0.5256], ["La", 0.5032, 0.289, 0.5293], ["O", 0.4182, 0.0041, 0.8973], ["O", 0.9989, 0.806, 0.5575], ["O", 0.5024, 0.8324, 0.4873], ["Sc", 0.6846, 0.4592, 0.6809], ["O", 0.7168, 0.8705, 0.9705], ["O", 0.2137, 0.9032, 0.439], ["La", 0.9191, 0.0142, 0.1469], ["La", 0.6685, 0.1305, 0.9591], ["Sc", 0.0591, 0.1114, 0.9002], ["O", 0.9304, 0.2265, 0.5604], ["O", 0.5452, 0.1777, 0.3537], ["O", 0.5037, 0.8202, 0.7358], ["O", 0.5897, 0.7274, 0.1469], ["O", 0.5099, 0.2782, 0.9762], ["La", 0.629, 0.9617, 0.6226], ["O", 0.9798, 0.0316, 0.7643], ["Sc", 0.2371, 0.7765, 0.3236], ["O", 0.9103, 0.3731, 0.3408], ["La", 0.4622, 0.6593, 0.588], ["O", 0.1031, 0.0031, 0.0351], ["La", 0.1349, 0.6394, 0.5839], ["La", 0.4489, 0.8891, 0.0963], ["Sc", 0.3486, 0.852, 0.7974], ["Sc", 0.8702, 0.8944, 0.8728], ["O", 0.218, 0.175, 0.5724], ["La", 0.625, 0.7204, 0.866], ["O", 0.6667, 0.3812, 0.8336], ["O", 0.0565, 0.2099, 0.1759], ["Sc", 0.9988, 0.5464, 0.2772], ["Sc", 0.9009, 0.3042, 0.172], ["La", 0.7118, 0.5182, 0.3484], ["Sc", 0.3374, 0.5292, 0.331], ["O", 0.1367, 0.5905, 0.9975], ["O", 0.8675, 0.468, 0.6908], ["O", 0.876, 0.0764, 0.9581], ["O", 0.5186, 0.5922, 0.3697], ["O", 0.163, 0.4698, 0.2884], ["O", 0.766, 0.8948, 0.2314], ["O", 0.69, 0.1169, 0.7535], ["O", 0.8424, 0.6377, 0.237], ["O", 0.0792, 0.7221, 0.2667], ["O", 0.9402, 0.7299, 0.8296], ["O", 0.2681, 0.9209, 0.1939], ["Sc", 0.8581, 0.1451, 0.4151], ["La", 0.1755, 0.3392, 0.7338], ["O", 0.1164, 0.5429, 0.7666], ["O", 0.3036, 0.6818, 0.7158], ["Sc", 0.7716, 0.7502, 0.1085], ["O", 0.7636, 0.8564, 0.7371], ["O", 0.3591, 0.3783, 0.4244], ["O", 0.6621, 0.6316, 0.6853], ["O", 0.9303, 0.8228, 0.0585], ["Sc", 0.1995, 0.0928, 0.1647], ["Sc", 0.3259, 0.1012, 0.6863], ["O", 0.4006, 0.252, 0.7576], ["O", 0.4633, 0.0865, 0.5825], ["O", 0.3014, 0.4303, 0.8851], ["O", 0.287, 0.1612, 0.302], ["O", 0.2912, 0.2043, 0.071], ["O", 0.7052, 0.3896, 0.5179], ["O", 0.281, 0.6494, 0.4512], ["O", 0.0996, 0.4223, 0.552], ["O", 0.5028, 0.4545, 0.6676], ["O", 0.9749, 0.0247, 0.3799], ["La", 0.1812, 0.3999, 0.0866], ["La", 0.0804, 0.9944, 0.576], ["O", 0.7254, 0.724, 0.4388], ["O", 0.7306, 0.0357, 0.4533], ["O", 0.5184, 0.5475, 0.956], ["O", 0.3542, 0.6897, 0.2165], ["La", 0.9003, 0.805, 0.3692], ["O", 0.565, 0.0794, 0.1209], ["La", 0.3826, 0.0083, 0.4081], ["La", 0.8498, 0.6975, 0.6445], ["Sc", 0.6756, 0.4418, 0.0066], ["La", 0.953, 0.5361, 0.9056], ["O", 0.8003, 0.1575, 0.2445], ["O", 0.7653, 0.5979, 0.9841], ["O", 0.3646, 0.4494, 0.1692], ["O", 0.5183, 0.9251, 0.2832], ["La", 0.8554, 0.2206, 0.7483], ["O", 0.9821, 0.4553, 0.1201], ["O", 0.7806, 0.3064, 0.0409], ["Sc", 0.3676, 0.1709, 0.9211], ["Sc", 0.4842, 0.5797, 0.1291], ["O", 0.9398, 0.5833, 0.4584]]}, "run_times": ["r²SCAN and HSE06 on the channel's crystal in our DFT code (8 atoms): 8 s on 16 vCPUs (Intel Xeon).", "melt, quench and vibrations of the glass with PET-MAD, 6 runs (100 atoms): 2,043 to 2,118 s each on 4 vCPUs (AMD EPYC).", "r²SCAN relaxation of the glass in our DFT code, 6 runs (100 atoms): 109 to 695 s each on 16 vCPUs (AMD EPYC, Intel Xeon).", "levels of the glass in our DFT code, once with HSE06 and twice with dielectric-dependent PBE0, 6 runs (100 atoms): 292 to 590 s each on 16 vCPUs (AMD EPYC, Intel Xeon).", "melt and quench of the insulator on the channel with PET-MAD, 10 runs (270 atoms): 639 to 3,447 s each on 16 vCPUs (AMD EPYC, Intel Xeon).", "r²SCAN relaxation of the stack in our DFT code, 10 runs (366 atoms): 250 to 533 s each on 16 vCPUs (AMD EPYC, Intel Xeon)."]}